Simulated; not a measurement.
{"material": "amorphous SiO₂/largely crystalline HfO₂ with an oxide layer of 75% Tl and 25% La", "family": "dipole layers between amorphous silica and largely crystalline hafnia", "design": {"dopant": "Tl", "codopant": "La", "share": 25}, "added_cations_1e14_per_cm2": {"La": 1.81, "Tl": 5.44}, "method": "Learned potentials made this structure. NEP89 quenched the two films, and PET-MAD relaxed them, and then, with every mass set to 25 u, melted the middle of the stack at 5000 K, held it at 3200 K for 4.5 ps, cooled it to 1400 K in 9 ps and then to 100 K, and relaxed it. r²SCAN at 500 eV (PAW, Γ point, dipole correction) then relaxed it for up to 12 steps, towards 0.12 eV/Å. Atoms tagged 0 stayed where the potentials put them, and those tagged 2 moved as one body. The undoped stacks' and crystalline oxides' values were calculated beforehand in the DFT code, with the same PAW files. A threshold shift is the vacuum step of a blank, which is the same stack with a layer of HfO₂, less this stack's.", "check_against_measurements": "This method missed its check: for six elements, differences between mean shifts were 0.32 V off, where 0.25 was allowed and predicting no change gives 0.44. That supports a large change's direction, and not its size. The other quantities are unchecked. No measured shift was compared for Tl.", "limits": "There is no silicon channel, gate metal or fixed charge, and the layer was put at the interface by hand. The potentials have no explicit long-range electrostatics. PET-MAD's energies favour large dipoles more than r²SCAN's do, so it probably exaggerates differences between layers. The slab's free faces can set its gap. The melt's height is fixed by an assumed volume for each oxide, which the added thickness mostly repeats.", "note": "This is one small glass. Its step scatters from glass to glass by 0.6 to 1.2 V, depending on the layer, so only the mean of many is a prediction. A state's shares are as the DFT code divides it among the atoms, and another division would give other shares.", "zero_of_the_shifts": "The blank only adds HfO₂ to HfO₂, which should shift nothing, yet its vacuum step lies 0.26 ± 0.05 V from that of the stack with no layer, for an unknown cause. So the zero of these shifts is unsure by about that much, and those from the blank were mostly more negative than the measured ones.", "threshold_shift_of_all_cells_V": {"mean": -1.09, "standard_error": 0.087, "cells": 125, "mean_from_the_stack_with_no_layer": -0.82}, "r2SCAN": {"vacuum_step_hafnia_less_silica_eV": -1.044, "slab_gap_eV": 3.359, "highest_filled_state_shares": {"O": 0.65, "Si": 0.02, "Hf": 0.03, "Tl": 0.3, "La": 0.0}, "lowest_empty_state_shares": {"O": 0.35, "Si": 0.01, "Hf": 0.1, "Tl": 0.42, "La": 0.13}, "threshold_shift_V": -0.54, "largest_force_left_eV_per_angstrom": 0.073, "dopants": {"La": {"effective_coordination_number": 4.1, "oxygen_bond_angstrom": 2.317, "share_of_its_oxygens_on_Si": 0.7, "share_of_its_oxygens_on_Hf": 0.3}, "Tl": {"effective_coordination_number": 3.0, "oxygen_bond_angstrom": 2.551, "share_of_its_oxygens_on_Si": 0.6, "share_of_its_oxygens_on_Hf": 0.4}}, "Si_O_Si_bridges": 45, "oxygens_on_one_Si": 7, "O_O_bonds": 0}, "structure_from_the_learned_potentials": {"cell_angstrom": [10.5, 10.5, 29.0], "elements": "O O Si O O O O Si O O O Si O O O Si O Si Si O O O O O O O Si O Si Si O O O Si O O Si O Si O Si O O O O Si O O Si O Si O O O O Si O O Si O O Si Si O O Si Si O Si Si O O O Hf O Hf O Hf Hf Hf Hf Hf O O O O O Hf O O O O O O O Hf O Hf O Hf O Hf O O Hf O Hf O Hf O O O Hf O O O O Hf O O O O O Hf O Hf Hf O O O Hf O Hf O O O O Hf O Hf O O O O O O Tl Tl Tl O Tl Tl O La O La O Tl", "tags": "01110110011110011111010011011001010100000110011000001100011110110000110111122212122222121112121122212221112212111122212212121121121111112222212111111111111111", "positions_angstrom": [[8.967, 6.445, 8.174], [10.279, 10.469, 12.862], [3.818, 2.116, 13.184], [5.125, 6.707, 9.773], [9.405, 0.626, 8.06], [8.534, 6.128, 12.413], [9.244, 4.95, 10.318], [9.169, 3.607, 6.305], [5.308, 5.463, 5.347], [7.091, 4.123, 12.162], [8.289, 8.71, 12.922], [7.823, 7.498, 11.947], [3.642, 7.738, 11.653], [7.286, 8.563, 7.938], [1.901, 3.538, 7.587], [0.616, 9.608, 11.716], [8.314, 0.134, 10.334], [2.034, 4.317, 8.982], [9.597, 10.304, 9.408], [2.863, 9.437, 9.681], [4.008, 9.13, 7.427], [3.612, 4.744, 9.154], [6.119, 5.39, 7.779], [0.86, 5.498, 8.848], [4.806, 10.061, 11.273], [7.764, 0.816, 12.76], [3.455, 10.267, 8.422], [8.809, 2.645, 11.13], [3.388, 9.274, 11.207], [6.698, 5.622, 6.227], [3.082, 10.198, 5.265], [0.381, 0.123, 10.385], [2.336, 0.606, 7.599], [8.738, 10.18, 13.458], [7.866, 4.524, 5.88], [2.186, 9.887, 12.12], [9.377, 0.523, 6.434], [7.292, 7.122, 5.872], [1.704, 3.716, 5.985], [3.676, 7.601, 5.132], [1.979, 0.696, 6.004], [0.211, 8.12, 11.55], [6.198, 7.474, 12.158], [3.804, 6.419, 7.311], [4.608, 0.813, 8.945], [5.798, 4.53, 13.05], [6.318, 1.744, 10.712], [8.884, 2.026, 5.981], [8.414, 7.812, 8.849], [9.402, 3.874, 7.89], [4.685, 5.792, 8.502], [0.396, 0.261, 5.856], [1.616, 3.421, 10.218], [2.335, 2.726, 13.502], [2.661, 4.949, 5.422], [9.754, 5.168, 8.795], [0.123, 4.007, 5.623], [9.842, 4.061, 12.894], [7.801, 1.398, 11.229], [4.732, 5.371, 12.109], [7.901, 7.646, 10.349], [7.172, 8.71, 6.304], [8.677, 4.436, 11.788], [3.832, 1.89, 11.505], [8.358, 9.813, 5.935], [4.127, 9.036, 5.81], [3.829, 6.07, 5.728], [2.122, 2.226, 5.428], [4.956, 6.798, 11.384], [4.886, 1.054, 10.571], [5.762, 9.239, 5.638], [9.71, 8.779, 8.928], [6.15, 6.916, 17.887], [7.313, 3.085, 18.61], [0.343, 9.694, 20.215], [3.841, 9.424, 22.334], [0.339, 5.543, 23.814], [2.088, 1.588, 23.437], [3.66, 8.491, 18.266], [7.336, 4.18, 22.344], [5.667, 5.822, 19.682], [2.089, 6.84, 23.442], [9.079, 5.59, 21.862], [7.341, 7.988, 23.868], [9.077, 0.34, 21.851], [0.339, 7.986, 23.864], [3.788, 9.693, 20.124], [0.338, 4.177, 22.339], [7.329, 9.683, 20.2], [8.715, 10.405, 15.02], [7.315, 1.685, 20.033], [5.592, 8.31, 22.053], [4.009, 7.964, 16.399], [2.088, 5.589, 21.858], [0.324, 6.966, 20.093], [0.289, 8.379, 18.659], [7.336, 2.735, 23.866], [7.338, 9.426, 22.334], [9.085, 3.064, 22.05], [9.127, 5.778, 19.718], [9.088, 8.31, 22.05], [0.338, 9.425, 22.335], [7.333, 0.293, 23.808], [0.329, 1.687, 19.79], [7.413, 8.373, 18.612], [9.086, 9.654, 18.274], [9.084, 1.59, 23.436], [5.587, 3.064, 22.052], [2.088, 0.58, 19.716], [5.59, 5.592, 21.86], [2.244, 1.934, 18.131], [3.87, 4.463, 20.212], [0.313, 3.14, 18.275], [3.846, 1.698, 20.108], [3.84, 0.29, 23.807], [2.09, 3.061, 22.047], [0.339, 2.733, 23.859], [9.083, 0.578, 19.714], [5.586, 0.341, 21.848], [3.839, 7.985, 23.864], [7.274, 4.411, 20.162], [2.089, 8.31, 22.05], [7.373, 6.973, 20.079], [5.59, 6.839, 23.447], [3.949, 6.925, 19.565], [3.84, 3.097, 18.689], [5.586, 1.586, 23.437], [9.139, 7.184, 18.179], [2.213, 4.44, 18.179], [0.33, 0.293, 23.807], [5.559, 0.473, 19.72], [8.949, 1.921, 18.124], [2.077, 5.81, 19.677], [5.611, 9.511, 18.269], [0.371, 4.453, 20.083], [5.484, 4.433, 18.106], [7.335, 5.543, 23.824], [9.087, 6.841, 23.446], [3.835, 2.733, 23.866], [3.839, 4.177, 22.341], [2.086, 0.338, 21.854], [1.896, 7.206, 18.15], [3.838, 5.543, 23.816], [9.006, 4.393, 18.24], [4.026, 0.82, 14.089], [1.977, 9.714, 18.175], [5.576, 9.668, 14.672], [1.232, 6.092, 11.947], [8.853, 5.55, 14.912], [5.559, 1.936, 18.201], [1.788, 0.601, 15.524], [8.444, 2.175, 15.545], [4.992, 3.207, 13.518], [0.694, 2.379, 11.874], [6.19, 5.354, 14.392], [4.93, 5.986, 16.195], [0.323, 3.028, 16.29], [1.766, 4.454, 15.25]]}, "structure_after_r2SCAN": {"cell_angstrom": [10.5, 10.5, 29.0], "elements": "O O Si O O O O Si O O O Si O O O Si O Si Si O O O O O O O Si O Si Si O O O Si O O Si O Si O Si O O O O Si O O Si O Si O O O O Si O O Si O O Si Si O O Si Si O Si Si O O O Hf O Hf O Hf Hf Hf Hf Hf O O O O O Hf O O O O O O O Hf O Hf O Hf O Hf O O Hf O Hf O Hf O O O Hf O O O O Hf O O O O O Hf O Hf Hf O O O Hf O Hf O O O O Hf O Hf O O O O O O Tl Tl Tl O Tl Tl O La O La O Tl", "tags": "01110110011110011111010011011001010100000110011000001100011110110000110111122212122222121112121122212221112212111122212212121121121111112222212111111111111111", "positions_angstrom": [[8.967, 6.445, 8.174], [10.272, 10.408, 12.791], [3.827, 2.038, 13.205], [5.123, 6.733, 9.749], [9.405, 0.626, 8.06], [8.498, 6.041, 12.38], [9.236, 4.899, 10.305], [9.169, 3.607, 6.305], [5.308, 5.463, 5.347], [7.075, 4.018, 12.117], [8.317, 8.614, 12.906], [7.814, 7.427, 11.928], [3.637, 7.71, 11.65], [7.286, 8.563, 7.938], [1.901, 3.538, 7.587], [0.637, 9.566, 11.661], [8.334, 0.067, 10.322], [2.034, 4.32, 8.979], [9.614, 10.281, 9.386], [2.867, 9.422, 9.675], [4.008, 9.13, 7.427], [3.612, 4.749, 9.154], [6.119, 5.39, 7.779], [0.86, 5.498, 8.848], [4.818, 10.024, 11.252], [7.76, 0.728, 12.726], [3.455, 10.267, 8.422], [8.816, 2.575, 11.101], [3.399, 9.248, 11.197], [6.698, 5.622, 6.227], [3.082, 10.198, 5.265], [0.41, 0.097, 10.342], [2.336, 0.606, 7.599], [8.748, 10.096, 13.407], [7.866, 4.524, 5.88], [2.194, 9.861, 12.106], [9.377, 0.523, 6.434], [7.292, 7.122, 5.872], [1.704, 3.716, 5.985], [3.676, 7.601, 5.132], [1.979, 0.696, 6.004], [0.25, 8.076, 11.477], [6.19, 7.437, 12.143], [3.804, 6.419, 7.311], [4.608, 0.813, 8.945], [5.787, 4.478, 12.968], [6.337, 1.691, 10.687], [8.884, 2.026, 5.981], [8.414, 7.812, 8.849], [9.402, 3.874, 7.89], [4.685, 5.792, 8.502], [0.396, 0.261, 5.856], [1.629, 3.423, 10.218], [2.312, 2.556, 13.523], [2.661, 4.949, 5.422], [9.754, 5.168, 8.795], [0.123, 4.007, 5.623], [9.834, 3.977, 12.87], [7.81, 1.329, 11.206], [4.736, 5.32, 12.018], [7.902, 7.621, 10.339], [7.172, 8.71, 6.304], [8.671, 4.355, 11.766], [3.868, 1.864, 11.522], [8.358, 9.813, 5.935], [4.127, 9.036, 5.81], [3.829, 6.07, 5.728], [2.122, 2.226, 5.428], [4.951, 6.779, 11.358], [4.897, 1.024, 10.569], [5.762, 9.239, 5.638], [9.721, 8.76, 8.902], [5.858, 6.361, 17.621], [7.013, 2.538, 18.328], [0.048, 9.143, 19.926], [3.544, 8.877, 22.043], [0.042, 4.996, 23.522], [1.791, 1.04, 23.146], [3.347, 7.948, 17.985], [7.039, 3.633, 22.053], [5.374, 5.275, 19.396], [1.792, 6.292, 23.151], [8.782, 5.043, 21.571], [7.044, 7.44, 23.577], [8.78, -0.208, 21.559], [0.042, 7.438, 23.573], [3.488, 9.143, 19.836], [0.041, 3.63, 22.048], [7.027, 9.143, 19.914], [8.763, 10.318, 14.963], [7.01, 1.142, 19.747], [5.295, 7.762, 21.762], [3.725, 7.43, 16.13], [1.791, 5.042, 21.567], [0.024, 6.418, 19.8], [-0.012, 7.836, 18.376], [7.039, 2.188, 23.575], [7.041, 8.879, 22.043], [8.788, 2.516, 21.759], [8.823, 5.244, 19.434], [8.791, 7.762, 21.759], [0.04, 8.878, 22.044], [7.036, -0.254, 23.517], [0.03, 1.133, 19.539], [7.108, 7.827, 18.342], [8.779, 9.106, 17.996], [8.787, 1.042, 23.145], [5.29, 2.516, 21.761], [1.788, 0.027, 19.436], [5.293, 5.044, 21.569], [1.922, 1.404, 17.871], [3.572, 3.913, 19.926], [0.012, 2.592, 18.051], [3.548, 1.15, 19.819], [3.543, -0.257, 23.516], [1.793, 2.513, 21.756], [0.042, 2.186, 23.568], [8.779, 0.031, 19.427], [5.289, -0.207, 21.557], [3.542, 7.437, 23.573], [6.974, 3.869, 19.872], [1.792, 7.763, 21.759], [7.074, 6.438, 19.811], [5.293, 6.292, 23.155], [3.654, 6.375, 19.272], [3.546, 2.55, 18.409], [5.29, 1.038, 23.146], [8.834, 6.637, 17.893], [1.942, 3.915, 17.884], [0.034, -0.255, 23.516], [5.26, -0.07, 19.431], [8.669, 1.396, 17.869], [1.791, 5.268, 19.386], [5.311, 8.97, 17.987], [0.085, 3.905, 19.791], [5.177, 3.883, 17.827], [7.038, 4.996, 23.533], [8.79, 6.293, 23.155], [3.538, 2.185, 23.575], [3.542, 3.629, 22.05], [1.789, -0.21, 21.563], [1.598, 6.663, 17.868], [3.542, 4.995, 23.525], [8.71, 3.865, 17.967], [4.157, 0.752, 14.069], [1.676, 9.178, 17.886], [5.519, 9.506, 14.776], [1.228, 6.046, 11.969], [8.65, 5.571, 14.932], [5.261, 1.381, 17.918], [1.527, 0.317, 15.365], [8.223, 2.045, 15.353], [4.894, 3.254, 13.559], [0.714, 2.328, 11.848], [6.2, 5.334, 14.282], [4.621, 5.446, 15.921], [0.041, 2.559, 16.049], [1.282, 4.268, 15.161]]}, "run_times": ["melt and quench of 2 cells with the learned potential PET-MAD, 64 runs (158 atoms): 2,806 to 4,915 s each on 4 vCPUs (AMD EPYC, Intel Xeon).", "r²SCAN relaxation, 125 runs (158 atoms): 82 to 870 s each on 16 vCPUs (AMD EPYC, Intel Xeon).", "HSE06 single point, 4 runs (158 atoms): 416 to 994 s each on 16 vCPUs (AMD EPYC, Intel Xeon)."]}